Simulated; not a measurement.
{"formula": "Sc5InGa6", "space_group": "Immm", "property": "Bader charges", "method": {"name": "r²SCAN, with Bader's analysis of the density", "program": "our DFT code", "known_error": "In our tests on over 100 crystals, our DFT code's and VASP's mean charges of an element differed by 0.01 e in the median, and by about 0.3 e at most, in perchlorates, where our DFT code's match a calculation with all the electrons."}, "notes": ["Sites are numbered by element in the order of the structure's list, and are given only where an element's atoms differ by 0.05 e or more.", "A Bader charge is not an oxidation state: in a salt it's usually smaller, and in an alloy it also counts how the atoms share the space.", "Our own script averages the atoms' charges, and gives any maximum of the density on a bond between two like atoms of a non-metal or metalloid to those atoms.", "Electrons between the atoms, as in an electride, count as an atom's unless the density has a maximum there."], "caution": "The crystal's structure or ground state is in some doubt; see the notes after the results.", "values": {"mean_charges_e": {"Sc": 1.36, "In": -0.28, "Ga": -1.09}, "charges_of_unlike_sites_e": {"Sc1": 1.32, "Sc2": 1.39, "Sc3": 1.35, "Ga1": -1.03, "Ga2": -1.12}, "mean_basin_volumes_Å3": {"Sc": 12.3, "In": 22.5, "Ga": 23.8}}, "structure": {"cell": {"a": 4.293, "b": 8.099, "c": 13.037}, "sites": [["Sc", "2a", 0, 0, 0], ["Sc", "4i", 0, 0, 0.3485], ["Sc", "4j", 0.5, 0, 0.1689], ["In", "2d", 0.5, 0, 0.5], ["Ga", "4h", 0, 0.2629, 0.5], ["Ga", "8l", 0, 0.2426, 0.1757]], "relaxed_in": "r²SCAN", "starting_structure": "a calculated one from the Alexandria database"}, "ground_state": {"method": "r²SCAN", "program": "our DFT code", "energy_above_hull_meV_per_atom": 110, "magnetic_order": "antiferromagnetic", "kind_of_order_is_decided_in_this_method": false}, "notes_on_the_results": {"notes": ["The remaining notes are on the crystal's structure and ground state.", "The magnetic order is undecided, since the lowest states are too close to rank with confidence. DFT often gives a metal weak moments that the real one lacks, so this one's may not be real."]}, "run_times": {"this_property": ["Our DFT code, r²SCAN single point with Bader charges (24 atoms, 288 k-points, spin-polarised): 3.7 min on 16 vCPUs (Intel Xeon)."]}}